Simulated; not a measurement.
{"formula": "MgNiSn", "space_group": "Pnma", "property": "relaxed structure and formation energy", "method": {"name": "r²SCAN", "program": "dft", "known_error": "On alloys and other crystals with few anions or none in our tests, it missed measured formation enthalpies by 0.05 eV per atom and volumes by 1.5% on average. Its competing phases and elements may have used any of our builds. Put on one zero, their energies agreed within 0.13 meV per atom in nine of ten, but about one magnetic run in fifty ended in another state."}, "notes": ["A learned potential took the relaxation's first steps, and DFT finished it. No distortion of lower symmetry was looked for, except any that an order of spins or orbitals brings, so the crystal may be unstable against one.", "The values with spin–orbit coupling rest on a further run, with no atom moved. All the others leave it out.", "The hull is built from a list of measured and predicted phases of these elements, in the same method. Most of those were relaxed by a learned potential and then loosely by DFT, which in a few left the potential's cell as it was.", "In our tests the cohesive energies of 22 transition metals missed by 0.4 eV per atom on average, and a compound carries its elements' errors in proportion.", "The states at the Fermi level are averaged over about 0.1 eV.", "The formation energy is relative to hcp Mg, ferromagnetic fcc Ni and grey Sn.", "r²SCAN puts grey tin, the reference for Sn, about 0.1 eV per atom too far below white tin, the metal (against the real difference in Mehl et al., arXiv:2010.07168). So a metal's formation energy can be about 0.1 eV too high for each Sn atom, as our fit to measured intermetallics also finds, with a wide scatter. That changes its energy above the hull only where elemental Sn is a competing phase."], "structure": {"cell": {"a": 8.437, "b": 4.282, "c": 6.132}, "sites": [["Mg", "4c", 0.1109, 0.25, 0.2125], ["Ni", "4c", 0.3877, 0.25, 0.982], ["Sn", "4c", 0.1487, 0.25, 0.7212]], "relaxed_in": "r²SCAN", "before_relaxation": {"source": "a calculated one from the Alexandria database", "space_group": "Pnma", "cell": {"a": 8.486, "b": 4.339, "c": 6.189}, "sites": [["Mg", "4c", 0.1088, 0.25, 0.2108], ["Ni", "4c", 0.3882, 0.25, 0.9833], ["Sn", "4c", 0.1515, 0.25, 0.719]]}}, "values": {"formation_energy_eV_per_atom": -0.275, "energy_above_hull_meV_per_atom": 0, "cohesive_energy_eV_per_atom": 3.48, "band_gap_eV": 0.0, "states_at_fermi_level_per_eV_per_atom": 0.4, "unenhanced_sommerfeld_coefficient_mJ_per_K2_per_mol_of_atoms": 0.93, "density_g_per_cm3": 6.05, "volume_Å3_per_atom": 18.46, "magnetic_order": "none", "formation_energy_with_spin_orbit_eV_per_atom": -0.275, "band_gap_with_spin_orbit_eV": 0.0, "states_at_fermi_level_with_spin_orbit_per_eV_per_atom": 0.4, "dimensions_of_bonding": 3, "is_polar": false, "nearest_neighbours_Å": {"Ni–Sn": 2.53, "Mg–Ni": 2.66}, "neighbours": {"Mg": "4 Ni (1 at 2.66, 2 at 2.70 and 1 at 2.73 Å) and 6 Sn at 2.95 to 3.14 Å", "Ni": "4 Sn (1 at 2.53, 1 at 2.57 and 2 at 2.61 Å), 4 Mg (1 at 2.66, 2 at 2.70 and 1 at 2.73 Å) and 2 Ni at 2.87 Å", "Sn": "4 Ni (1 at 2.53, 1 at 2.57 and 2 at 2.61 Å) and 6 Mg at 2.95 to 3.14 Å"}, "shortest_distances_of_other_pairs_Å": {"Mg–Mg": 3.86}, "lowest_mixture_of_other_formulas": [{"formula": "Mg2Ni3Sn2", "space_group": "R3m", "share_of_atoms": 0.5, "formation_energy_eV_per_atom": -0.277, "structure_is_from": "OQMD"}, {"formula": "Mg4Ni5Sn6", "space_group": "R3m", "share_of_atoms": 0.357, "formation_energy_eV_per_atom": -0.243, "structure_is_by_analogy": true}, {"formula": "Mg2Sn", "space_group": "Fm-3m", "share_of_atoms": 0.143, "formation_energy_eV_per_atom": -0.26, "structure_is_from": "the Materials Project"}], "energy_above_that_mixture_meV_per_atom": -12}, "notes_on_the_results": {"notes": ["Another structure of this formula, one built by analogy with a form of MgNiGe, in space group Pnma too but with its atoms arranged differently, lies 62 meV per atom above the crystal.", "The relaxed crystal is itself among the listed phases, one from Alexandria.", "No lower state came from starting with parallel or opposed spins."]}, "run_times": {"relaxation_and_ground_state": ["The learned potential PET-OMat, first guess at the structure, which DFT may not use (12 atoms): 11 s on 4 vCPUs (AMD EPYC).", "r²SCAN single point, 8 runs (12 atoms): from 17 s (144 k-points, light settings) to 37 s (144 k-points, spin-polarised, light settings) on 4 vCPUs (AMD EPYC), summing to 3.3 min.", "r²SCAN single point, 3 runs (spin-polarised, light settings): from 10 s (12 atoms, 144 k-points) to 17 s (24 atoms, 72 k-points) on 16 vCPUs (AMD EPYC), summing to 44 s.", "r²SCAN relaxation (12 atoms, 180 k-points, 6 steps): 13 s on 16 vCPUs (AMD EPYC).", "r²SCAN single point with band energies (12 atoms, 210 k-points, bands at 205 k-points): 13 s on 16 vCPUs (AMD EPYC).", "r²SCAN single point with density of states (12 atoms, 108 k-points, 864-point k-mesh for the density of states): 16 s on 16 vCPUs (AMD EPYC).", "r²SCAN+SOC single point with density of states (12 atoms, 108 k-points, 864-point k-mesh for the density of states): 41 s on 16 vCPUs (AMD EPYC).", "Together these used 48 vCPU-minutes."]}}